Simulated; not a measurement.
{"formula": "C10H4S4", "space_group": "C222_1", "property": "refractive index and optical absorption", "method": {"name": "r²SCAN+rVV10 by independent particles, moved to HSE06's gap, without excitons, local fields, phonons or spin–orbit coupling", "program": "dft", "known_error": "In our tests on three crystals of molecules or rare-gas atoms the refractive index was 6 to 9% too high, partly because their relaxed cells are denser than the measured ones."}, "notes": ["Local fields, which are strong in a molecule or a molecular ion, would lower the index most along its bonds, and can halve the birefringence.", "The onsets rest on HSE06's gap, which is too narrow in such crystals, and leave out excitons, which lower a real edge and so take back much of that error, or reverse it. In our two tests, that gap lay 0.3 and 0.4 eV above the measured edge of absorption.", "Coordinates of k are in the reciprocal axes of the conventional cell.", "The remaining notes are on the crystal's structure and ground state.", "In a crystal of molecules, the gap in r²SCAN+rVV10 was typically 35 to 45% narrower than by G₀W₀ in our tests."], "values": {"refractive_index_at_long_wavelengths": 2.04, "electronic_permittivity": 4.17, "refractive_index_at_589_nm": 2.13, "refractive_index_at_589_nm_by_polarisation": {"along a": 2.01, "along b": 2.26, "along c": 2.11}, "birefringence_at_long_wavelengths": 0.22, "birefringence_at_589_nm": 0.246, "abbe_number": 16, "onset_of_direct_absorption_at_1_per_μm_eV": 3.99, "onset_above_band_gap_eV": 0.0, "onset_of_direct_absorption_at_10_per_μm_eV": 4.17, "direct_absorption_at_589_nm_per_μm": 0, "efficiency_of_an_ideal_solar_cell_0.5_μm_thick_by_direct_absorption_percent": 0.0}, "structure": {"cell": {"a": 4.732, "b": 13.758, "c": 14.312}, "sites": [["C", "4b", 0, 0.0109, 0.25], ["C", "4b", 0, 0.1118, 0.25], ["C", "8c", 0.0153, 0.2655, 0.5819], ["C", "8c", 0.1897, 0.1491, 0.1812], ["C", "8c", 0.1821, 0.426, 0.6313], ["C", "8c", 0.2122, 0.2583, 0.6513], ["H", "8c", 0.095, 0.208, 0.954], ["H", "8c", 0.2154, 0.3104, 0.1795], ["S", "8c", 0.0555, 0.3844, 0.9499], ["S", "8c", 0.2127, 0.041, 0.835]], "relaxed_in": "r²SCAN+rVV10", "starting_structure": "a measured one from the Crystallography Open Database"}, "ground_state": {"method": "r²SCAN+rVV10", "program": "dft", "energy_above_hull_meV_per_atom": 250, "magnetic_order": "none"}, "notes_on_the_results": {"notes": ["Every transition is moved up by 0.69 eV, which makes the least direct gap 3.99 eV, as in HSE06. That is also its band gap.", "The transition across r²SCAN+rVV10's least direct gap, at a point near k = (0.49, 0, 0), is weak: its Kane energy 2|p|²/m is 0.21 eV, as a mean over polarisations (0.62 along a, 0.00 along b and 0.00 along c). The first transition at that point whose mean Kane energy is 1 eV or more lies 0.51 eV higher.", "Some polarisation reaches 1 per μm at 3.99 eV, and at 4.11 eV all of them do, a spread of 0.12 eV. By axis, it is first reached at 3.99 eV along a, 4.11 eV along b and 4.06 eV along c.", "Up to 11 eV, the mean ε₂, smoothed by 0.1 eV, has peaks of 6.3 at 4.5 eV, 3.7 at 6.5 eV, 4.2 at 9.2 eV and 4.5 at 10.5 eV."]}, "run_times": {"this_property": ["HSE06 single point with band energies (36 atoms, 12 k-points, bands at 5 k-points): 37 s on 16 vCPUs (Intel Xeon).", "r²SCAN+rVV10 single point with independent-particle optics (36 atoms, 40 k-points, 20-point k-mesh for the optics, 171 bands, k·p interpolation between the k-points): 35 s on 16 vCPUs (Intel Xeon).", "r²SCAN+rVV10 single point with independent-particle optics (36 atoms, 40 k-points, 1 k-point for the optics, 55 empty bands): 23 s on 16 vCPUs (AMD EPYC).", "Together these used 25 vCPU-minutes."]}}